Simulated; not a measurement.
{"formula": "Sr2RuCuN", "space_group": "P4/mmm", "property": "electric field gradients and quadrupole couplings", "method": {"name": "r²SCAN", "program": "dft", "known_error": "In our tests on 74 crystals, 83 quadrupole couplings of various elements lay typically 10% from the measured ones, and within 25% four times in five, though small ones can be far off."}, "notes": ["The gradients are for atoms at rest. Vzz is the tensor's principal value of largest size. A coupling is the size of eQVzz/h, for the isotope's tabulated quadrupole moment Q (Stone, IAEA, INDC(NDS)-0833, 2021)."], "caution": "Some of these results are doubtful; see the notes after them.", "structure": {"cell": {"a": 5.358, "c": 3.773}, "sites": [["Sr", "2e", 0, 0.5, 0.5], ["Ru", "1a", 0, 0, 0], ["Cu", "1c", 0.5, 0.5, 0], ["N", "1b", 0, 0, 0.5]], "relaxed_in": "r²SCAN", "starting_structure": "a calculated one from the Alexandria database"}, "values": {"sites": {"Sr": {"Vzz_1e21_V_per_m2": -10.5, "asymmetry": 0.39, "isotope": "87Sr", "quadrupole_coupling_size_MHz": 77.6, "highest_NQR_line_MHz": 12.8}, "Ru": {"Vzz_1e21_V_per_m2": -22.0, "asymmetry": 0.0, "isotope": "101Ru", "quadrupole_coupling_size_MHz": 244, "highest_NQR_line_MHz": 73.3}, "Cu": {"Vzz_1e21_V_per_m2": 0.99, "asymmetry": 0.0, "Vzz_axis": "along c", "isotope": "63Cu", "quadrupole_coupling_size_MHz": 5.26, "highest_NQR_line_MHz": 2.63}, "N": {"Vzz_1e21_V_per_m2": -5.75, "asymmetry": 0.0, "isotope": "14N", "quadrupole_coupling_size_MHz": 2.84, "highest_NQR_line_MHz": 2.13}}}, "ground_state": {"method": "r²SCAN", "program": "dft", "energy_above_hull_meV_per_atom": 127, "magnetic_order": "none"}, "notes_on_the_results": {"notes": ["At Cu, a coarser mesh of k-points changes the gradient by 12%.", "By Löwdin's projections, Cu's d orbitals hold 9.82 electrons, and dxy + dx²−y² − (dxz + dyz)/2 − dz² is +0.01, with z along the axis of Vzz. These counts move charge from anions to cations, so they compare only between sites with like neighbours, and to about 0.03 electron. A positive imbalance makes Vzz more positive, but uneven p orbitals, which aren't counted, often outweigh it.", "At Sr, Ru and N, a coarser mesh of k-points may change the gradient by up to a quarter, or by 0.04 × 10²¹ V/m² where it is small."]}, "run_times": {"this_property": ["r²SCAN single point with electric field gradients, 2 runs (5 atoms): 30 s (1,764 k-points) and 52 s (3,630 k-points) on 4 vCPUs (Intel Xeon).", "r²SCAN single point (5 atoms, 784 k-points): 12 s on 4 vCPUs (AMD EPYC).", "Together these used 6.3 vCPU-minutes."]}}